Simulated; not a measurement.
{"formula": "HfCo", "space_group": "Pm-3m", "property": "plasma frequency and Fermi velocity", "method": {"name": "r²SCAN", "program": "The DFT code and BoltzTraP2 26.3.1", "known_error": "In our tests on 28 metals, its plasma frequencies missed the measured ones by 13% in the median and were mostly too high, most of all in the magnets Fe and FeSn, at 1.7 and 2.6 times the measured."}, "notes": ["BoltzTraP2 interpolated the bands from 231 irreducible k-points. The sums over the Fermi surface are at 300 K, without spin–orbit coupling. The plasma frequency is Drude's, unscreened. All electrons are taken to have one mean free path λ, which isn't calculated. Correlations that make electrons heavier are left out.", "These are the figures of the magnetic order that is given, and can change much with that order.", "The remaining notes are on the crystal's structure and ground state.", "r²SCAN can give a metal moments that are too large, or that the real one lacks, and can choose the wrong order."], "structure": {"cell": {"a": 3.169}, "sites": [["Hf", "1a", 0, 0, 0], ["Co", "1b", 0.5, 0.5, 0.5]], "relaxed_in": "r²SCAN", "starting_structure": "a measured one from the Crystallography Open Database"}, "values": {"plasma_frequency_eV": 4.7, "rms_fermi_velocity_1e5_m_per_s": 5.97, "resistivity_times_mean_free_path_1e-16_ohm_m2": 13.6, "spin_polarisation_of_current_percent": 65}, "ground_state": {"method": "r²SCAN", "program": "dft", "energy_above_hull_meV_per_atom": 0, "magnetic_order": "ferromagnetic"}, "notes_on_the_results": {"notes": ["The mean plasma frequency is 4.27 eV for the majority spin and 1.97 eV for the minority spin, which add in squares. In these sums the two spins have 0.31 and 0.07 states per eV and atom, with root-mean-square velocities of 6.01 and 5.83 × 10⁵ m/s. With one relaxation time, the current's spin polarisation is 65%, in favour of the majority spin."]}, "run_times": {"this_property": ["r²SCAN single point with band energies, 3 runs (2 atoms, 6,912 k-points, spin-polarised): from 25 s (bands at 110 k-points) to 28 s (bands at 320 k-points) on 4 vCPUs (Intel Xeon), summing to 81 s.", "BoltzTraP2, band interpolation and Boltzmann transport, 2 runs (2 atoms, 5 bands): 8 s (110 irreducible k-points) and 13 s (231 irreducible k-points) on 4 vCPUs (AMD EPYC).", "Together these used 6.8 vCPU-minutes."]}}